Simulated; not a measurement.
{"formula": "NaLiHfCl6", "space_group": "P-31c", "property": "Bader charges", "method": {"name": "r²SCAN+rVV10, with Bader's analysis of the density", "program": "our DFT code", "known_error": "In our tests on over 100 crystals, our DFT code's and VASP's mean charges of an element differed by 0.01 e in the median, and by about 0.3 e at most, in perchlorates, where our DFT code's match a calculation with all the electrons."}, "notes": ["A Bader charge is not an oxidation state: in a salt it's usually smaller, and in an alloy it also counts how the atoms share the space.", "Our own script averages the atoms' charges, and gives any maximum of the density on a bond between two like atoms of a non-metal or metalloid to those atoms.", "The values leave out spin–orbit coupling.", "The remaining notes are on the crystal's structure and ground state.", "The gap of a halide in r²SCAN+rVV10 is typically 25 to 35% too narrow, by our tests."], "structure": {"cell": {"a": 6.391, "c": 11.994}, "sites": [["Na", "2b", 0, 0, 0], ["Li", "2c", "1/3", "2/3", 0.25], ["Hf", "2d", "2/3", "1/3", 0.25], ["Cl", "12i", 0.0099, 0.3615, 0.6328]], "relaxed_in": "r²SCAN+rVV10", "starting_structure": "a calculated one from the Alexandria database"}, "values": {"mean_charges_e": {"Na": 0.89, "Li": 0.91, "Hf": 2.51, "Cl": -0.72}, "mean_basin_volumes_Å3": {"Na": 9.3, "Li": 3.6, "Hf": 11.4, "Cl": 31.2}}, "ground_state": {"method": "r²SCAN+rVV10", "program": "our DFT code", "energy_above_hull_meV_per_atom": 0, "magnetic_order": "none"}, "run_times": {"this_property": ["Our DFT code, r²SCAN+rVV10 single point with Bader charges (18 atoms, 144 k-points): 15 s on 16 vCPUs (Intel Xeon)."]}}